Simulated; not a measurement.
{"formula": "TaN", "space_group": "P-6m2", "property": "band gap", "method": {"name": "HSE06, without phonons or spin–orbit coupling, but for the values that name the coupling", "program": "dft", "known_error": "In our tests HSE06 closed several narrow gaps, of up to 0.3 eV, and an optical one of 0.75 eV. A zero can also be false where the real crystal has a lower symmetry."}, "notes": ["The calculation keeps the crystal's symmetry, so it could miss a gap that needs orbitals or charges to order, or atoms to pair.", "The remaining notes are on the crystal's structure and ground state.", "A real form can lie above another if it is made at high pressure or temperature. DFT can also misrank two forms, as r²SCAN puts rutile above anatase, and hcp Co above bcc."], "structure": {"cell": {"a": 2.936, "c": 2.885}, "sites": [["Ta", "1a", 0, 0, 0], ["N", "1d", "1/3", "2/3", 0.5]], "relaxed_in": "r²SCAN", "starting_structure": "a measured one from the Crystallography Open Database"}, "values": {"band_gap_eV": 0.0, "band_gap_with_spin_orbit_eV": 0.0}, "measured": ["Measured on TaN (ε, hexagonal B35): band gap 0 eV (a metal, no gap).", "Measured on TaN (ε, hexagonal, P-62m): band gap 0 eV (a metal, no gap)."], "ground_state": {"method": "r²SCAN", "program": "dft", "energy_above_hull_meV_per_atom": 22, "band_gap_eV": 0.0, "band_gap_with_spin_orbit_eV": 0.0, "magnetic_order": "none"}, "notes_on_the_results": {"notes": ["The valence and conduction bands overlap, by at least 0.40 eV.", "When HSE06 is made self-consistent with spin–orbit coupling, any gap is still under 0.05 eV.", "The remaining notes are on the crystal's structure and ground state.", "The crystal lies 22 meV per atom above another structure of this formula, a measured one (COD 2106407) in space group P-62m."]}, "run_times": {"this_property": ["HSE06 single point with band energies (2 atoms, 810 k-points, bands at 2 k-points): 17 s on 16 vCPUs (AMD EPYC).", "HSE06 single point (2 atoms, 810 k-points): 8 s on 16 vCPUs (AMD EPYC).", "HSE06+SOC single point with band energies (2 atoms, 810 k-points, bands at 2 k-points): 47 s on 16 vCPUs (AMD EPYC).", "Together these used 19 vCPU-minutes."]}}